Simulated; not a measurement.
{"step": "Al(CH3)2Cl* → Al(CH3)Cl* + CH3*", "covered_by": "dmbd*, 3 in the cell, or 1.9 a nm²", "abbreviations": {"dmbd": "2,3-dimethylbutadiene, C6H10"}, "face": "RuAl(100)", "about": "Part of a network of reactions for the thermal atomic layer deposition of RuAl on itself. The slab was cut from the crystal at rev-vdW-DF2's lattice (a = 2.993 Å), and is 8.8 Å thick, with its lowest 57% of atoms held and Al outermost. In rev-vdW-DF2 it had the lowest surface energy of 8 endings of 5 low-index faces that aren't polar, each in its smallest cell, at chemical potentials midway between those of the film's equilibria with its two neighbouring solids. In rev-vdW-DF2's tests of this slab with Cl, CO and an adatom, a finer k-mesh than the energies' moved an energy of adsorption by up to 0.02 eV (0.9%), a wider cell (where the site was the same) by 0.02 eV (0.9%), and more held layers by 0.02 eV (1.2%), where the percentages are of those energies' mean size.", "method": "Plane-wave PAW DFT in our DFT code. rev-vdW-DF2 made the structures and vibrations, from starts that learned potentials proposed, and r²SCAN+rVV10, optB88-vdW and RPBE are single points on those structures. optB88-vdW is close kin to rev-vdW-DF2, so their agreement shows little. RPBE has no dispersion, so it binds large fragments too weakly, to the slab and to each other. A star marks what is adsorbed. Energies are electronic, with no zero-point energy unless they say so. PET-MAD ran with D3 dispersion. The slab is Al72Ru54, with its lowest 72 atoms held, in a cell of 1.61 nm² by 27.5 Å, with a dipole correction. Its k-mesh is 2×2 shifted for structures and 3×3 for energies, which are extrapolated from a Gaussian smearing of 0.2 eV. Each energy had a search for lower electronic states. rev-vdW-DF2's also tested for a magnet, and the other methods have spin only where it found one. In a bond or a structure the slab's atoms are marked (s) and the layer's (l), and z is from the slab's highest atom under the layer alone. Atoms count as bonded within 1.22 times the sum of their covalent radii plus 0.1 Å, and hollows of different stacking aren't told apart. Wavenumbers are with the slab held still, so by the reduced mass the stretch of a bond to one of its atoms is too low, by up to about half where that atom is much the lighter. The layer is held still too, so the stretch of a heavy atom's bond to one of its light atoms can be several times too low. The layer's copies are spectators, and whatever the equation names is added to them. Every structure has that same count, which stay whole on the slab but are arranged anew, and its energy is taken against the layer alone, as its own search arranged it, which needn't be the lowest way. What is added can squeeze the spectators into the rest of a small cell, which can cost more than on a wide face at this coverage. Only a metal atom that is added, bare or in a complex, may bond to spectators, and not if one of its ligands is their like. Any other bond to one counts as another species, and so as another step. Whether such a layer would form, or last at a process's temperature, isn't tested here. Each reactant and product is at its lowest found, in a cell of its own with the whole layer. But Al(CH3)2Cl* was sought by landing the free molecule, so a lower form may lie behind a barrier. A path may pass through such a form, and the values still count from the given one.", "the_layer_alone_in_rev-vdW-DF2": {"copies_by_their_bonds": {"C to 1 Al (×3)": 2, "C to 1 Al (×2)": 1}}, "search": "The learned potential PET-MAD began 18 scans and 40 guesses with the bonds half made, tried tops in 80 further arrangements of the spectators, and refined the lowest. DFT tried 2 of its lowest paths, and a lower one may exist. Moves between sites, of the spectators too, are taken to be faster than the step.", "known_errors": ["Against 15 barriers of small molecules on Ru, Rh, Ir and NiAl, derived from measurements (three are those of functionals that match molecular beams, one of them RPBE), the mean absolute error was 0.41 eV (46% of the mean size) in rev-vdW-DF2, 0.50 (55%) in r²SCAN+rVV10, 0.35 (39%) in optB88-vdW and 0.16 (18%) in RPBE. On average rev-vdW-DF2 put the 7 from the gas 0.56 eV (77%) too low, the 5 splittings on the surface 0.29 eV (31%) too low and the 3 recombinations 0.28 eV (22%) too high. In rev-vdW-DF2, 29 differences between them of over 0.2 eV (0.87 on average) were 58% off, and 86% had the right sign. So rev-vdW-DF2 missed our pass mark (0.2 eV and 25%, with differences under 50% off and 85% right in sign). RPBE met it. Trends between faces are barely tested. No measured case had a halogen, a precursor or a large ligand, or was on Mo or a silicide.", "In all 26 whole reactions that were checked against tabulated enthalpies (of metal halides, carbonyls and RuO₄), all four methods put the way from the gaseous precursor to the film too far uphill, by a mean 1.6 to 1.9 eV a molecule (47% to 57% of the mean size). Their spread doesn't show this error, and how it's shared among the steps is unknown.", "That check is of clean faces. Among spectators only two values were checked, water's binding among O on Ru and CO's barrier to burning among O on Rh (with 0.44 of a layer, against the measured 0.5), and the mean absolute error was 0.18 eV (20% of the mean size) in rev-vdW-DF2, 0.33 (37%) in r²SCAN+rVV10, 0.18 (21%) in optB88-vdW and 0.27 (30%) in RPBE. These are too few for a pass.", "A lower arrangement may exist. A fragment that is no step's reactant has seldom had such a start.", "Of 161 random states and tops on covered faces, a search twice as long from another seed found one lower by over 0.1 eV for 29 (18%), by 1.12 eV at most, and only a higher one for 25. It found one for 1 of the 2 that had none.", "In 14 random cases with no spin in the narrower cells, VASP's r²SCAN+rVV10 gave the saddles' heights over their two ends within 0.008 eV of this program's on average (1.0% of their mean size), and 0.04 eV at worst."], "outcome": "The top is a saddle that was converged on DFT's forces, with a negative curvature along its mode. DFT relaxations from its two sides gave the structures before and after it. Those could stop at 0.05 eV/Å, so either may be a shelf and no true minimum.", "top_above_the_reactants_eV": {"covered": {"rev-vdW-DF2": 0.81, "r²SCAN+rVV10": 0.87, "optB88-vdW": 0.8, "RPBE": 0.81, "range": "0.07 eV, 9% of their mean size (0.07 eV without RPBE)"}, "clean": {"rev-vdW-DF2": 0.88, "r²SCAN+rVV10": 1.2, "optB88-vdW": 0.81, "RPBE": 0.79}}, "top_above_the_free_molecule_eV": {"covered": {"rev-vdW-DF2": -0.79, "r²SCAN+rVV10": -0.94, "optB88-vdW": -0.84, "RPBE": 0.78, "range": "1.72 eV, 205% of their mean size (0.15 eV without RPBE)", "signs": "differ, but only by RPBE's"}, "clean": {"rev-vdW-DF2": -0.9, "r²SCAN+rVV10": -0.75, "optB88-vdW": -0.98, "RPBE": -0.1}}, "rise_of_the_top_from_the_clean_face_eV": {"rev-vdW-DF2": 0.11, "r²SCAN+rVV10": -0.19, "optB88-vdW": 0.15, "RPBE": 0.87, "range": "1.06 eV, 321% of their mean size (0.34 eV without RPBE)", "signs": "differ"}, "entrance": "PET-MAD pressed the molecule through the layer onto the slab and lifted it off in several ways, and DFT relaxed only the highest point of the lowest one or two, with the height of its centre held and springs that keep its bonds from stretching far, which can raise it. A point whose layer then moved by over 0.8 Å is passed over, so the easiest way in may be lower. It lay 5.0 Å from the slab, and at -0.24 eV against the free molecule in rev-vdW-DF2. So no clear barrier over the gas was seen, but the potential may hide one further in. The layer moved by up to 0.5 Å in that relaxation, so a point further in may lie higher.", "rates": {"about": "By transition-state theory, at kT/h over the highest in free energy of the top and the two sides, with no tunnelling, diffusion or count of equivalent paths. Where two fragments meet, a constant is per site, and is to be multiplied by both coverages. The adsorbate's atoms vibrate harmonically on a rigid slab, with imaginary modes and those under 50 cm⁻¹ raised to that, which understates the entropy of what is loosely bound. They leave out the layer's own vibrations and the entropy of its arrangements. The products apart have no energy here, so no rise to them is counted.", "°C": [200, 300, 400], "forward": {"rev-vdW-DF2_zero_point_change_to_the_top_eV": -0.05, "rev-vdW-DF2_prefactor_over_the_top_at_300_°C_per_s": "9.7e+12", "log10_rate_constant_per_s": {"rev-vdW-DF2": [4.9, 6.3, 7.3], "r²SCAN+rVV10": [4.2, 5.8, 6.9], "optB88-vdW": [4.9, 6.4, 7.4], "RPBE": [4.8, 6.3, 7.3], "range": [0.7, 0.6, 0.5], "range_without_RPBE": [0.7, 0.6, 0.5]}}, "from_the_gas": {"about": "Of an ideal gas that is trapped at every collision, and then either leaves or takes this step, on 15 sites a nm². It assumes a free way to where the path begins, which may be a ready hole in the layer, so the real chance may be orders of magnitude lower.", "collisions_per_site_and_s_at_10_Pa": [8400.0, 7600.0, 7000.0], "log10_chance_per_collision_if_the_way_in_is_free": {"rev-vdW-DF2": [0.0, -0.2, -0.8], "r²SCAN+rVV10": [0.0, 0.0, -0.1], "optB88-vdW": [0.0, -0.1, -0.5], "RPBE": [-15.2, -13.6, -12.4], "range": [15.2, 13.6, 12.3], "range_without_RPBE": [0.0, 0.2, 0.7]}}}, "in_rev-vdW-DF2": {"apart": {"Al(CH3)2Cl*": "Al to 4 Al and 1 Ru; C to 1 Al; Cl to 1 Al", "CH3*": "C to 1 Al"}, "along_the_path": {"before": {"eV_against_the_top_on_the_structures_mesh": -0.81, "parting_Al1–C6_Å": 2.19, "bonded": "Al to 4 Al and 1 Ru; C to 1 Al; Cl to 1 Al"}, "top": {"eV_against_the_top_on_the_structures_mesh": 0.0, "parting_Al1–C6_Å": 3.64, "bonded": "Al to 4 Al and 1 Ru; C to 2 Al; Cl to 1 Al"}, "after": {"eV_against_the_top_on_the_structures_mesh": -0.11, "parting_Al1–C6_Å": 4.33, "bonded": "Al to 4 Al and 1 Ru; C to 1 Al; Cl to 1 Al"}}, "at_the_top": {"bonds_to_the_slab_Å": {"Al1–Ru(s)": [2.47], "Al1–Al(s)": [2.64, 2.82, 2.93, 3.04], "C6–Al(s)": [2.26, 2.28], "Cl10–Al(s)": [2.44]}, "own_bonds_Å": {"Al1–C2": 1.98, "Al1–Cl10": 2.35}, "bader_charge_e": -0.42, "bader_charges_e": {"Al1": 1.97, "C2": -0.7, "C6": -0.79, "Cl10": -0.88}, "work_function_eV": {"the_layer_alone": 3.53, "with_it": 3.63}, "wavenumbers_cm-1": "129i 104 113 141 155 168 182 191 202 253 255 314 334 401 573 609 650 654 1160 1176 1361 1388 1403 1405 2811 2934 2962 2999 3024 3032", "to_the_nearest_spectators_Å": ["H9–H(l) 2.25", "Al1–C(l) 2.68", "Cl10–H(l) 2.76"], "structure_Å": "Al1 0.00 0.00 1.50; C2 -1.07 0.12 3.16; H3 -1.76 -0.74 3.25; H4 -1.67 1.04 3.25; H5 -0.39 0.09 4.02; C6 -1.04 3.49 1.70; H7 -0.05 3.08 2.01; H8 -1.79 2.89 2.25; H9 -0.99 4.49 2.15; Cl10 2.14 0.54 2.31; Ru(s) 0.01 0.21 -0.97; Al(s) 0.04 -2.15 -0.03; Al(s) -0.12 2.55 -0.16; Al(s) 2.31 0.24 -0.11; Al(s) -2.29 0.24 -0.31; Al(s) -2.01 4.34 -0.15; H(l) -2.80 5.69 2.75; C(l) 0.34 -2.60 2.05; H(l) 4.80 1.17 2.62"}}, "notes": ["Some of the clean face's values are from a cell of another width."], "run_times": ["a search for a fragment's layers with the learned potential PET-MAD (270 atoms): 7,916 s on 16 vCPUs (AMD EPYC).", "anneals by molecular dynamics, and relaxations with a learned potential, and not DFT (174 atoms): 69 s on one shared H100.", "relaxations with a learned potential, and not DFT (174 atoms): 2 s on one shared H100.", "rev-vdW-DF2 relaxation of a slab in our DFT code, 5 runs (174 atoms): 307 to 495 s each on 16 vCPUs (AMD EPYC, Intel Xeon).", "rev-vdW-DF2 single point on a slab in our DFT code, with a search for lower electronic states, 3 runs (174 to 184 atoms): 55 to 817 s each on 16 vCPUs (AMD EPYC, Intel Xeon).", "a search for a fragment's poses with the learned potential PET-MAD (136 atoms): 870 s on 16 vCPUs (AMD EPYC).", "a search for a step's saddles with the learned potential PET-MAD, 2 runs (136 to 184 atoms): 2,246 to 2,913 s each on 16 vCPUs (AMD EPYC, Intel Xeon).", "a search for a fragment's poses among spectators with the learned potential PET-MAD (184 atoms): 2,959 s on 16 vCPUs (Intel Xeon).", "rev-vdW-DF2 search for a saddle and its ends in our DFT code, with the learned potential PET-MAD choosing the steps (184 atoms): 3,449 s on 16 vCPUs (Intel Xeon).", "r²SCAN+rVV10 single point on a slab in our DFT code, with a search for lower electronic states, 2 runs (174 to 184 atoms): 285 to 525 s each on 16 vCPUs (AMD EPYC, Intel Xeon).", "optB88-vdW single point on a slab in our DFT code, with a search for lower electronic states, 2 runs (174 to 184 atoms): 96 to 110 s each on 16 vCPUs (AMD EPYC).", "RPBE single point on a slab in our DFT code, with a search for lower electronic states, 2 runs (174 to 184 atoms): 84 to 146 s each on 16 vCPUs (AMD EPYC, Intel Xeon).", "rev-vdW-DF2 force constants of an adsorbate by finite differences in our DFT code, 2 runs (184 atoms): 801 to 867 s each on 16 vCPUs (AMD EPYC)."]}